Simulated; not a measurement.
{"formula": "La4AlTe3", "space_group": "P2/c", "property": "orbital make-up of the electronic states", "method": {"name": "r²SCAN+rVV10, with Löwdin's projections of the states", "program": "our DFT code", "known_error": "In our tests on 61 crystals, our DFT code and VASP agreed within 0.05 eV on a centre and 1 point on a share nine times in ten, but another choice of orbitals often changes a share by 10 to 60% of itself, and typically moves a centre by 0.1 eV, or by 0.3 for an early metal's d and 0.7 for a metal's p."}, "notes": ["Our DFT code projects the states on free atoms' orbitals, made orthogonal by Löwdin's method, and our own script averages over energy, so counts and shares are approximate.", "A shell's centre is the mean energy of the middle 80% of its filled states, over all its element's atoms, and its marks are the means around their 10% and 90% points. Its count includes its share of the bonds, so a formally empty shell has one too.", "Energies are from the Fermi level, and states are counted down to −12 eV, or −17 for La 5d, Al 3p, Te 5s and Te 5p. A shell may have gaps between its marks, so its centre is a mean and needn't be a level. Weight in a distant band can pull a mark far out, and the centre too.", "Densities of states are of both spins, and are converged to about 5%, except beside narrow peaks and in dips. Those at the Fermi level are averaged over about 0.1 eV, so beside a steep edge they take in its tail.", "The rest of the states lies in shells that aren't named, such as most elements' outer s, or in no orbital, as between the atoms. Most metals' empty p shells aren't projected on, so their neighbours' counts and shares take in part of that weight.", "The d shell of La is wide enough to take in part of the neighbours' states, so its weight in the filled states and at the Fermi level can be too high.", "The f shell of La is empty in the free atom, so its count is mixed in from other states, and its weight in the filled states and at the Fermi level depends much on the projection.", "These states are calculated without spin–orbit coupling, which would split Te 5p."], "structure": {"cell": {"a": 7.964, "b": 9.159, "c": 7.873, "beta": 109.46}, "sites": [["La", "4g", 0.2406, 0.1205, 0.0008], ["La", "4g", 0.2412, 0.3645, 0.4908], ["Al", "2e", 0, 0.1249, 0.25], ["Te", "2e", 0, 0.6229, 0.25], ["Te", "2f", 0.5, 0.3792, 0.25], ["Te", "2f", 0.5, 0.8741, 0.25]], "relaxed_in": "r²SCAN+rVV10", "starting_structure": "a calculated one from the Alexandria database"}, "values": {"filled_shells": {"La 5d": {"electrons_per_atom": 2.1, "centre_eV": -2.39, "lower_mark_eV": null, "upper_mark_eV": -0.4}, "La 4f": {"electrons_per_atom": 0.1, "centre_eV": -1.99, "lower_mark_eV": -4.2, "upper_mark_eV": -0.2}, "Al 3p": {"electrons_per_atom": 2.3, "centre_eV": -0.73, "lower_mark_eV": -1.7, "upper_mark_eV": -0.4}, "Te 5s": {"electrons_per_atom": 1.6, "centre_eV": -11.93, "lower_mark_eV": -12.2, "upper_mark_eV": -11.7}, "Te 5p": {"electrons_per_atom": 4.4, "centre_eV": -3.65, "lower_mark_eV": -4.5, "upper_mark_eV": -3.0}}, "states_at_the_fermi_level_per_eV_per_atom": 0.39, "mean_states_per_eV_per_atom_in_ranges_from_the_fermi_level": {"−1.5 to 0 eV": 0.58, "−0.3 to 0 eV": 0.34, "0 to 0.3 eV": 0.45, "0 to 1.5 eV": 1.08}, "shares_at_the_fermi_level_percent": {"La 5d": 66, "Al 3p": 12, "La 4f": 11, "Te 5p": 6, "the rest": 5}, "states_at_the_fermi_level_per_eV_per_atom_of_its_element": {"La 5d": 0.52, "La 4f": 0.085, "Al 3p": 0.39, "Te 5s": 0.003, "Te 5p": 0.06}}, "ground_state": {"method": "r²SCAN+rVV10", "program": "our DFT code", "energy_above_hull_meV_per_atom": 37, "magnetic_order": "none"}, "notes_on_the_results": {"notes": ["Part of La 5d lies far down, among the s bands, which pull its lower mark down to −6.8 eV, so that isn't given as a value.", "Within 1.5 eV of the Fermi level the density of states, per eV and atom and averaged over about 0.1 eV, is highest (4.94) at the upper end of that range. Unaveraged, it is under 0.002, as in a gap or a very light band, from about −2.68 to −1.13 eV."]}, "run_times": {"this_property": ["Our DFT code, r²SCAN+rVV10 single point with density of states (16 atoms, 100 k-points, 567-point k-mesh for the density of states): 3.1 min on 16 vCPUs (Intel Xeon)."]}}